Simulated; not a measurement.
{"formula": "BaSr(SeO3)2", "space_group": "R-3", "property": "electronic permittivity and Born charges", "method": {"name": "HSE06 perturbation theory, with the ions held, on the structure from r²SCAN", "program": "dft", "known_error": "In our tests of HSE06 on 19 crystals without moments, the electronic permittivity was typically 2% from the measured one, and at worst 35% too low."}, "notes": ["The indices and the reflectance, at normal incidence, hold well below the gap and above the vibrations, and the polarisability is by Clausius and Mossotti's relation. A single permittivity is a mean over directions, and the single index and the reflectance follow from the mean electronic permittivity. The principal indices are listed lowest first, and the birefringence is their spread.", "Tensors have x along a and y in the plane of a and b, and a Born tensor is that of the atom at its site's listed position, with a row for each direction of the field.", "The structure's stability wasn't tested in HSE06.", "The remaining notes are on the crystal's structure and ground state.", "The gap in r²SCAN is typically 20 to 30% too narrow, by our tests."], "structure": {"cell": {"a": 5.862, "c": 18.12}, "sites": [["Ba", "3a", 0, 0, 0], ["Sr", "3b", 0, 0, 0.5], ["Se", "6c", 0, 0, 0.2084], ["O", "18f", 0.034, 0.2795, 0.2475]], "relaxed_in": "r²SCAN", "starting_structure": "a calculated one from the Alexandria database"}, "values": {"electronic_permittivity": 2.91, "refractive_index": 1.71, "principal_refractive_indices": [1.617, 1.748, 1.748], "birefringence": 0.132, "reflectance_below_the_gap": 0.068, "electronic_polarisability_Å3_per_formula_unit": 16.7, "electronic_permittivity_tensor": [[3.06, 0, 0], [0, 3.06, 0], [0, 0, 2.61]], "born_charges_e": [{"site": "Ba", "mean": 2.8, "tensor": [[2.68, 0.29, 0], [-0.29, 2.68, 0], [0, 0, 3.06]]}, {"site": "Sr", "mean": 2.5, "tensor": [[2.81, -0.21, 0], [0.21, 2.81, 0], [0, 0, 1.88]]}, {"site": "Se", "mean": 2.42, "tensor": [[2.99, -0.14, 0], [0.14, 2.99, 0], [0, 0, 1.28]]}, {"site": "O", "mean": -1.69, "tensor": [[-1.54, 0.59, 0.44], [0.52, -2.28, -0.53], [0.21, -0.08, -1.25]]}]}, "ground_state": {"method": "r²SCAN", "program": "dft", "energy_above_hull_meV_per_atom": 95, "magnetic_order": "none"}, "run_times": {"this_property": ["HSE06 single point (10 atoms, 16 k-points): 9 s on 16 vCPUs (Intel Xeon).", "HSE06 DFPT permittivity and Born charges with their ground state (10 atoms, 16 k-points, further k-points of its own for the field's response): 22 s on 16 vCPUs (Intel Xeon).", "Together these used 8.3 vCPU-minutes."]}}